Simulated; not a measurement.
{"title": "Later ligand exchange, on hydroxylated α-Al₂O₃(0001), with 15.3 bridging OH per nm²: first SiHCl₃ binds at O–H and loses Cl as HCl; and in this step the grafted group loses Cl as HCl to another O–H", "sort": "later ligand exchange", "process": "Steps of this sort occur in a precursor's half-cycle of atomic layer deposition. These molecules and this surface are one of many combinations that were calculated for comparison, and need not be a working process.", "equation": "O–H* + O–SiHCl₂* → (O)₂SiHCl* + HCl", "notation": "A star marks what is bound to the surface. The atoms before a grafted atom count the surface's hydrogens that its ligands have taken, and it may be bonded to more.", "surface": "hydroxylated α-Al₂O₃(0001), with 15.3 bridging OH per nm², carrying the product of O–H* + SiHCl₃ → O–SiHCl₂* + HCl. Its Si atom is bonded to one O of the face's own", "molecules": ["SiHCl₃, trichlorosilane (TCS)", "HCl, hydrogen chloride"], "series": [{"series": "on several surfaces: first SiHCl₃ binds at X–H and loses Cl as HCl; and in this step the grafted group loses Cl as HCl to another X–H", "what_changes": "the surface", "here": "hydroxylated α-Al₂O₃(0001), with 15.3 bridging OH per nm²"}, {"series": "on hydroxylated α-Al₂O₃(0001), with 15.3 bridging OH per nm²: first SiHL₃ binds at O–H and loses L as HL; and in this step the grafted group loses L as HL to another O–H", "what_changes": "the ligand L", "here": "Cl"}, {"series": "on hydroxylated α-Al₂O₃(0001), with 15.3 bridging OH per nm²: first a precursor of Si binds at O–H and loses Cl as HCl; and in this step the grafted group loses Cl as HCl to another O–H", "what_changes": "the rest of the precursor", "here": "SiHCl₃"}, {"series": "on hydroxylated α-Al₂O₃(0001), with 15.3 bridging OH per nm²: SiHCl₃ loses one Cl after another, the first as it arrives from the gas", "what_changes": "the number of ligands already lost", "here": 1}], "method": {"slab": "The slab was cut from the bulk crystal, with 4 Al–O₃–Al layers, of which the lowest is held. Each outer Al was replaced by three H. Its back is bare and relaxed. The cell has r²SCAN+rVV10's own lattice constants. For this record DFT relaxed all but the 35 held atoms of the slab's 157 (Al₄₉SiH₂₁O₈₄Cl₂), in a periodic cell of 12.58 by 12.58 Å at 120° (1.37 nm²) that is 22.5 Å high.", "dft": "Plane-wave PAW DFT in our DFT code, with a cutoff of 540 eV (around which the plane waves fade out), the Γ point alone, Gaussian smearing of 0.01 eV and a dipole correction. Each gas is one molecule in a box, at the same cutoff. Structures were converged on r²SCAN+rVV10's own forces, to 0.03 eV/Å unless a doubt says otherwise, by our optimiser, in which a learned potential only chooses the next point. Each energy is then a single point with a search for lower electronic states, magnetic ones included. The values in HSE06-D3(BJ), rev-vdW-DF2, RPBE and ωB97M-V are such single points on r²SCAN+rVV10's structures, and not those methods' own minima or saddles. RPBE has no dispersion term, so can put a state that dispersion binds, as it does a large adsorbed molecule, far too high.", "search": "Paths were searched with the potential PET-MAD (PET-MAD-S 1.6, learned from r²SCAN without spin), with D3(BJ) added. From 18 choices of reacting atoms it relaxed 214 poses with the bonds half made, tried to climb from 32 of them to saddles, and drove the bonds from 20 other starts, and found 41 paths, repeats included. The choices were of these sorts: at an OH bonded to two Al, with that group's own hydrogen; at an OH bonded to two Al, with the proton of a neighbour, an OH bonded to two Al. A second learned potential made 153 further searches for saddles. 9 of the lowest paths were then tried in DFT. The record gives one that runs downhill from the gas if there is one, and otherwise the lowest, preferring those without side reactions. Each saddle has a negative curvature in DFT, and was followed down on both sides. A lower path, or another reaction altogether, may exist.", "zero_point_terms": "They are harmonic, from the vibrations of 9 atoms at and around the reacting bonds, with all the others held. Each is for r²SCAN+rVV10's own states, and needn't suit a method whose value is between others.", "warnings": "The optimiser's points go through the program's interface for dynamics, which can warn of a trajectory's energy whenever the search jumps to an unrelated structure. A real change of electronic state at a given structure shows against its single point, and is then listed as a doubt."}, "known_errors": ["This sort of step missed our check against measurements. Against 4 measured apparent activation energies, of silanes with silica's OH and of water with Al–CH₃, with zero-point terms added, r²SCAN+rVV10 was off by 0.27 eV on average (31% of their mean size), and too low in 2. On the same structures the error was 0.26 eV (30%) in HSE06-D3(BJ), 0.28 eV (33%) in rev-vdW-DF2, 0.48 eV (56%) in RPBE. Of 5 differences over 0.3 eV between those cases, r²SCAN+rVV10 had the right sign in 3, and was off by 0.45 eV (55%) on average. One reference was measured in supercritical CO₂, and one is our slope through two measured rates. No barrier of a metal precursor, or on a nitride, was checked. As a rough test of energies, one molecule's ligand exchanges in r²SCAN+rVV10 released this share of a whole cycle's measured heat, which includes the film's condensation: 72% for Al₂O₃.", "In 97 random steps of this kind, searched with one potential, a second search with twice the tries found a path more than 0.1 eV lower, or one with no barrier, in 16, where barriers averaged 0.9 eV. Three slower ones hadn't ended, and neither search can find a mechanism that wasn't among its routes.", "On our structures, mostly of non-metals, VASP's single points repeated 133 of r²SCAN+rVV10's barriers to 0.008 eV on average (1% of their mean size), and 159 reaction energies to 0.012 eV (1%). A finer k-mesh moved such values by under 0.01 eV on average (under 1%), and by 0.17 eV at most.", "Energies are electronic ones, extrapolated to no smearing, with no zero-point, thermal or entropy terms and no spin–orbit coupling. They hold for this slab and coverage, and the slab's size wasn't varied for this case."], "reacting_bonds": {"site_and_mechanism": "at an OH bonded to two Al, with that group's own hydrogen", "bonds_to_form": ["H141–Cl157", "Si154–O121"], "bonds_to_break": ["O121–H141", "Si154–Cl157"]}, "outcome": "Three saddles were found on the path. The path's largest rise is from the surface before the step to the products apart.", "values": [{"quantity": "barrier", "definition": "The energy of saddle 2 less that of the surface before the step. It's the path's largest rise from a minimum to a later saddle. The path itself starts 0.06 eV above the latter, and no barrier between those two was calculated.", "eV": {"r²SCAN+rVV10": 0.48, "HSE06-D3(BJ)": 0.42, "rev-vdW-DF2": 0.44, "RPBE": 0.53, "ωB97M-V": 0.49}, "agreement": "The slab's 4 methods with dispersion span 0.07 eV, or 15% of r²SCAN+rVV10's value.", "zero_point_term_to_add_eV": {"r²SCAN+rVV10": -0.03}}, {"quantity": "reverse barrier", "definition": "The energy of saddle 2 less that of the path's end. It's the largest such rise on the way back from the path's end.", "eV": {"r²SCAN+rVV10": 0.18, "HSE06-D3(BJ)": 0.15, "rev-vdW-DF2": 0.18, "RPBE": 0.28, "ωB97M-V": 0.2}, "agreement": "The slab's 4 methods with dispersion span 0.05 eV, or 28% of r²SCAN+rVV10's value.", "zero_point_term_to_add_eV": {"r²SCAN+rVV10": 0.07}}, {"quantity": "largest rise", "definition": "Each method's own largest rise from one state to a later one, between the reactants and the products, among the states that it calculated. In r²SCAN+rVV10 it's from the surface before the step to the products apart.", "eV": {"r²SCAN+rVV10": 0.64, "HSE06-D3(BJ)": 0.61, "rev-vdW-DF2": 0.55, "RPBE": 0.53, "ωB97M-V": 0.59}, "agreement": "The slab's 4 methods with dispersion span 0.09 eV, or 14% of r²SCAN+rVV10's value.", "zero_point_term_to_add_eV": {"r²SCAN+rVV10": -0.16}}, {"quantity": "reaction energy", "definition": "The energy of the products apart less that of the surface before the step. It's negative where the step releases energy. The surface after was relaxed from this path's end, and may not be in its lowest form.", "eV": {"r²SCAN+rVV10": 0.64, "HSE06-D3(BJ)": 0.61, "rev-vdW-DF2": 0.55, "RPBE": 0.14, "ωB97M-V": 0.59}, "agreement": "The slab's 4 methods with dispersion agree on the sign, and span 0.09 eV, or 14% of r²SCAN+rVV10's value. RPBE, without dispersion, has the same sign as r²SCAN+rVV10.", "zero_point_term_to_add_eV": {"r²SCAN+rVV10": -0.16}}, {"quantity": "reaction energy to the lowest product found", "definition": "The same equation's energy, to the lowest product of a separate search over sites and conformers, which a learned potential proposed and DFT relaxed. No path to that product was calculated. This case's series take this value. Its route or site, before it relaxed: with the Si set on three O of the face's, in a search over the places beside its anchor. In it O133 is bonded to Si154, Al107 and Al105; Si154 is bonded to H155, O114, O133 and Cl157.", "eV": {"r²SCAN+rVV10": 0.51, "HSE06-D3(BJ)": 0.5, "rev-vdW-DF2": 0.42, "RPBE": 0.1, "ωB97M-V": 0.45}, "agreement": "The slab's 4 methods with dispersion agree on the sign, and span 0.09 eV, or 18% of r²SCAN+rVV10's value. RPBE, without dispersion, has the same sign as r²SCAN+rVV10."}, {"quantity": "reaction energy before anything leaves", "definition": "The energy of the path's end less that of the surface before the step.", "eV": {"r²SCAN+rVV10": 0.3, "HSE06-D3(BJ)": 0.27, "rev-vdW-DF2": 0.26, "RPBE": 0.26, "ωB97M-V": 0.29}, "agreement": "The slab's 4 methods with dispersion agree on the sign, and span 0.04 eV, or 13% of r²SCAN+rVV10's value. RPBE, without dispersion, has the same sign as r²SCAN+rVV10.", "zero_point_term_to_add_eV": {"r²SCAN+rVV10": -0.1}}, {"quantity": "desorption energy of what leaves", "definition": "The energy of the products apart less that of the path's end. It includes the surface's relaxation afterwards, and no barrier to it was searched for.", "eV": {"r²SCAN+rVV10": 0.35, "HSE06-D3(BJ)": 0.34, "rev-vdW-DF2": 0.29, "RPBE": -0.11, "ωB97M-V": 0.3}, "agreement": "The slab's 4 methods with dispersion agree on the sign, and span 0.06 eV, or 17% of r²SCAN+rVV10's value. RPBE, without dispersion, has the opposite sign to r²SCAN+rVV10.", "zero_point_term_to_add_eV": {"r²SCAN+rVV10": -0.06}}], "rate_constants": {"about": "log₁₀ of rates in s⁻¹ over one saddle at one site, by harmonic transition-state theory. Each takes its method's energies, and r²SCAN+rVV10's quantum vibrations of the atoms that the zero-point terms cover, with those under 50 cm⁻¹ raised to that. The spread is that of the methods with dispersion. It isn't the whole error, since tunnelling, other paths, anharmonic motion and the other atoms' entropy are left out. None is given where a barrier is too low for the theory, or from a molecule that the method binds by under 3kT. They haven't been checked against measurements, and aren't rates of growth or etching.", "tables": [{"of": "From the surface before the step over saddle 2. The products lie above this saddle, so the whole step can be far slower.", "rates": [{"celsius": 100, "log10_per_second": {"r²SCAN+rVV10": 6.4, "HSE06-D3(BJ)": 7.1, "rev-vdW-DF2": 6.8, "RPBE": 5.6, "ωB97M-V": 6.2}, "spread_in_decades": 0.9}, {"celsius": 200, "log10_per_second": {"r²SCAN+rVV10": 7.6, "HSE06-D3(BJ)": 8.2, "rev-vdW-DF2": 8.0, "RPBE": 7.0, "ωB97M-V": 7.5}, "spread_in_decades": 0.7}, {"celsius": 300, "log10_per_second": {"r²SCAN+rVV10": 8.4, "HSE06-D3(BJ)": 8.9, "rev-vdW-DF2": 8.7, "RPBE": 7.9, "ωB97M-V": 8.3}, "spread_in_decades": 0.6}, {"celsius": 400, "log10_per_second": {"r²SCAN+rVV10": 9.0, "HSE06-D3(BJ)": 9.4, "rev-vdW-DF2": 9.3, "RPBE": 8.6, "ωB97M-V": 8.9}, "spread_in_decades": 0.5}]}, {"of": "Backwards from the path's end over saddle 2. The molecule can desorb instead, so this doesn't rank gases by how readily they react.", "rates": [{"celsius": 100, "log10_per_second": {"r²SCAN+rVV10": 8.5, "HSE06-D3(BJ)": 8.9, "rev-vdW-DF2": 8.4, "RPBE": null, "ωB97M-V": 8.1}, "spread_in_decades": 0.8}, {"celsius": 200, "log10_per_second": {"r²SCAN+rVV10": 9.1, "HSE06-D3(BJ)": 9.5, "rev-vdW-DF2": 9.1, "RPBE": null, "ωB97M-V": 8.9}, "spread_in_decades": 0.6}, {"celsius": 300, "log10_per_second": {"r²SCAN+rVV10": 9.6, "HSE06-D3(BJ)": 9.8, "rev-vdW-DF2": 9.5, "RPBE": null, "ωB97M-V": 9.3}, "spread_in_decades": 0.5}, {"celsius": 400, "log10_per_second": {"r²SCAN+rVV10": 9.8, "HSE06-D3(BJ)": 10.1, "rev-vdW-DF2": 9.8, "RPBE": null, "ωB97M-V": 9.7}, "spread_in_decades": 0.4}]}]}, "states": {"about": "All of these are r²SCAN+rVV10's, unless a key names another method. An atom's number is its place in the cell, and a bonded neighbour is any atom within about 1.3 times the sum of the covalent radii, which at a saddle can be a mere contact. Energies count from the surface before the step, with any arriving gas far away. An imaginary wavenumber is from DFT's curvature along a direction that the optimiser's model gave, so its size is a lower limit. Stiff vibrations are the harmonic ones above 1300 cm⁻¹, of the atoms around the reacting bonds alone. A slab's gap and edges are those of the whole thin slab at its k-points, surface states and underside included, so they aren't the material's own. Where a molecule has no bound empty level, its LUMO is a state of its box. The dipole is the whole cell's, and is positive where its positive end is on top.", "in_order": [{"state": "the surface before the step", "is": "a minimum", "energy_eV": 0.0, "lengths_Å": {"H141–Cl157": 4.72, "Si154–O121": 2.88, "O121–H141": 0.96, "Si154–Cl157": 2.09}, "stiff_vibrations_per_cm": [2350, 3776], "bonded_neighbours_Å": {"O121": "H141 0.96, Al107 1.81, Al100 1.88", "H141": "O121 0.96", "Si154": "H155 1.46, O114 1.60, Cl157 2.09, Cl156 2.09", "Cl157": "Si154 2.09"}, "bader_charges_e": {"O121": -1.48, "H141": 0.6, "Si154": 3.05, "Cl157": -0.79}, "gap_eV": {"r²SCAN+rVV10": 5.38, "HSE06-D3(BJ)": 6.12}, "band_edges_from_the_vacuum_eV": {"r²SCAN+rVV10": {"highest_filled": -6.33, "lowest_empty": -0.95}, "HSE06-D3(BJ)": {"highest_filled": -7.09, "lowest_empty": -0.97}}, "dipole_e_Å": 0.26}, {"state": "the path's start", "is": "a minimum", "energy_eV": 0.06, "lengths_Å": {"H141–Cl157": 2.17, "Si154–O121": 3.39, "O121–H141": 0.96, "Si154–Cl157": 2.07}}, {"state": "saddle 1", "is": "a saddle", "energy_eV": 0.32, "lengths_Å": {"H141–Cl157": 2.59, "Si154–O121": 2.51, "O121–H141": 0.96, "Si154–Cl157": 2.12}, "angles_deg": {"O121–H141–Cl157": 98, "Si154–Cl157–H141": 74, "H141–O121–Si154": 102, "Cl157–Si154–O121": 77}, "imaginary_wavenumber_per_cm": 74, "stiff_vibrations_per_cm": [2245, 3726], "bonded_neighbours_Å": {"O121": "H141 0.96, Al107 1.83, Al100 1.92", "H141": "O121 0.96", "Si154": "H155 1.47, O114 1.64, Cl157 2.12, Cl156 2.12", "Cl157": "Si154 2.12"}, "bader_charges_e": {"O121": -1.48, "H141": 0.6, "Si154": 3.04, "Cl157": -0.79}, "gap_eV": {"r²SCAN+rVV10": 5.43, "HSE06-D3(BJ)": 6.24}, "dipole_e_Å": 0.02}, {"state": "intermediate 1", "is": "a minimum", "energy_eV": 0.19, "lengths_Å": {"H141–Cl157": 2.56, "Si154–O121": 1.99, "O121–H141": 0.97, "Si154–Cl157": 2.24}, "other_bonds_since_the_reactants": "O128–Si154 formed"}, {"state": "saddle 2", "is": "a saddle", "energy_eV": 0.48, "lengths_Å": {"H141–Cl157": 1.95, "Si154–O121": 1.76, "O121–H141": 1.01, "Si154–Cl157": 2.82}, "angles_deg": {"O121–H141–Cl157": 138, "Si154–Cl157–H141": 51, "H141–O121–Si154": 101, "Cl157–Si154–O121": 70}, "imaginary_wavenumber_per_cm": 98, "stiff_vibrations_per_cm": [2299, 2964], "bonded_neighbours_Å": {"O121": "H141 1.01, Si154 1.76, Al107 1.97, Al100 2.27", "H141": "O121 1.01", "Si154": "H155 1.46, O114 1.64, O121 1.76, Cl156 2.08", "Cl157": "none"}, "bader_charges_e": {"O121": -1.56, "H141": 0.62, "Si154": 3.08, "Cl157": -0.74}, "gap_eV": {"r²SCAN+rVV10": 5.05, "HSE06-D3(BJ)": 5.66}, "dipole_e_Å": -0.37, "other_bonds_since_the_reactants": "Al100–O121 parted"}, {"state": "intermediate 2", "is": "a minimum", "energy_eV": 0.32, "lengths_Å": {"H141–Cl157": 1.77, "Si154–O121": 1.69, "O121–H141": 1.07, "Si154–Cl157": 3.45}, "other_bonds_since_the_reactants": "Al100–O121 parted"}, {"state": "saddle 3", "is": "a saddle", "energy_eV": 0.35, "lengths_Å": {"H141–Cl157": 1.5, "Si154–O121": 1.66, "O121–H141": 1.29, "Si154–Cl157": 3.37}, "angles_deg": {"O121–H141–Cl157": 169, "Si154–Cl157–H141": 34, "H141–O121–Si154": 101, "Cl157–Si154–O121": 55}, "imaginary_wavenumber_per_cm": 364, "stiff_vibrations_per_cm": [2328], "bonded_neighbours_Å": {"O121": "Si154 1.66, Al107 1.95", "H141": "Cl157 1.50", "Si154": "H155 1.46, O114 1.61, O121 1.66, Cl156 2.08", "Cl157": "H141 1.50"}, "bader_charges_e": {"O121": -1.59, "H141": 0.51, "Si154": 3.13, "Cl157": -0.63}, "gap_eV": {"r²SCAN+rVV10": 5.44, "HSE06-D3(BJ)": 6.18}, "dipole_e_Å": -0.16, "other_bonds_since_the_reactants": "Al100–O121 parted"}, {"state": "the path's end", "is": "a minimum", "energy_eV": 0.3, "lengths_Å": {"H141–Cl157": 1.31, "Si154–O121": 1.64, "O121–H141": 1.88, "Si154–Cl157": 3.55}, "stiff_vibrations_per_cm": [2304, 2493], "bonded_neighbours_Å": {"O121": "Si154 1.64, Al107 1.88, Al100 2.27", "H141": "Cl157 1.31", "Si154": "H155 1.46, O114 1.62, O121 1.64, Cl156 2.09", "Cl157": "H141 1.31"}, "bader_charges_e": {"O121": -1.66, "H141": 0.37, "Si154": 3.13, "Cl157": -0.41}, "gap_eV": {"r²SCAN+rVV10": 5.43, "HSE06-D3(BJ)": 6.23}, "dipole_e_Å": 0.08, "other_bonds_since_the_reactants": "Al100–O121 parted"}, {"state": "the surface after the step", "is": "a minimum", "lengths_Å": {"Si154–O121": 1.64}, "stiff_vibrations_per_cm": [2283], "bonded_neighbours_Å": {"O121": "Si154 1.64, Al107 1.85, Al100 2.08", "Si154": "H155 1.47, O114 1.62, O121 1.64, Cl156 2.10, Al100 2.63"}, "bader_charges_e": {"O121": -1.69, "Si154": 3.13}, "gap_eV": {"r²SCAN+rVV10": 5.37, "HSE06-D3(BJ)": 6.1}, "band_edges_from_the_vacuum_eV": {"r²SCAN+rVV10": {"highest_filled": -6.26, "lowest_empty": -0.88}, "HSE06-D3(BJ)": {"highest_filled": -7.02, "lowest_empty": -0.91}}, "dipole_e_Å": 0.32}, {"state": "the leaving gas", "is": "a molecule of HCl", "lengths_Å": {"H141–Cl157": 1.28}, "stiff_vibrations_per_cm": [2969], "bonded_neighbours_Å": {"H141": "Cl157 1.28", "Cl157": "H141 1.28"}, "bader_charges_e": {"H141": 0.29, "Cl157": -0.29}, "homo_lumo_gap_eV": {"r²SCAN+rVV10": 7.77, "HSE06-D3(BJ)": 8.29}}]}, "structures": {"about": "Positions in Å of the reacting groups and the atoms that hold them, with the vacuum along +z. The slab is periodic in its plane, so two bonded atoms may be printed a cell apart. The minima and saddles are r²SCAN+rVV10's.", "the path's start": "Al100 1.81 5.15 11.39; Al107 -0.92 4.70 11.73; O114 1.61 6.72 12.84; O121 0.64 4.23 12.53; H141 0.85 4.31 13.46; Si154 1.78 6.80 14.42; H155 3.10 7.26 14.90; Cl156 0.43 8.04 15.39; Cl157 1.47 5.00 15.42", "saddle 1": "Al100 1.80 5.22 11.31; Al107 -0.91 4.68 11.72; O114 1.62 6.61 12.66; O121 0.67 4.37 12.61; H141 1.03 3.52 12.86; Si154 1.90 5.94 14.13; H155 3.15 6.49 14.68; Cl156 0.42 6.98 15.24; Cl157 1.82 4.14 15.25", "saddle 2": "Al100 1.86 5.23 11.20; Al107 -0.93 4.72 11.74; O114 1.57 6.60 12.58; O121 0.62 4.44 12.93; H141 0.74 3.61 13.49; Si154 1.52 5.62 13.90; H155 2.72 5.70 14.72; Cl156 0.12 6.42 15.22; Cl157 1.51 3.12 15.21", "saddle 3": "Al100 1.89 5.23 11.21; Al107 -0.91 4.71 11.79; O114 1.58 6.63 12.59; O121 0.51 4.45 13.11; H141 0.60 3.53 14.01; Si154 1.26 5.72 13.88; H155 2.34 5.35 14.79; Cl156 0.03 6.76 15.20; Cl157 0.81 2.66 15.22", "the path's end": "Al100 1.85 5.21 11.25; Al107 -0.89 4.71 11.78; O114 1.59 6.64 12.64; O121 0.56 4.43 12.95; H141 0.71 3.15 14.32; Si154 1.24 5.63 13.84; H155 2.28 5.21 14.79; Cl156 -0.04 6.57 15.20; Cl157 0.84 2.48 15.45"}, "run_times": ["search for the lowest product with the learned potential PET-MAD and D3(BJ), 2 runs (157 to 159 atoms): 484 to 558 s each on 16 vCPUs (AMD EPYC).", "first guesses at the step's saddles with the learned potential PET-MAD and D3(BJ), 2 runs (157 to 159 atoms): 432 to 602 s each on 16 vCPUs (AMD EPYC).", "relaxations with a learned potential, and not DFT, 2 runs (155 to 157 atoms): 19 to 23 s each on one shared H100.", "checks of the proposed structures with the learned potential PET-MAD and D3(BJ), 3 runs (157 to 159 atoms): 30 to 186 s each on 8 vCPUs (AMD EPYC, Intel Xeon).", "r²SCAN+rVV10 relaxation in our DFT code, with the learned potential PET-MAD choosing the steps, 13 runs (154 to 157 atoms): 34 to 217 s each on 16 vCPUs (AMD EPYC, Intel Xeon, Intel Xeon 6975P-C).", "r²SCAN+rVV10 single point in our DFT code, with a search for lower electronic states, 20 runs (154 to 157 atoms): 36 to 140 s each on 16 vCPUs (AMD EPYC, AMD EPYC 9755, AMD EPYC 9R45, Intel Xeon, Intel Xeon 6975P-C).", "r²SCAN+rVV10 relaxation of a molecule in our DFT code, with the learned potential PET-MAD choosing the steps, 2 runs (2 to 5 atoms): 12 to 19 s each on 8 vCPUs (AMD EPYC).", "r²SCAN+rVV10 single point of a molecule in our DFT code, with a search for lower electronic states, 2 runs (2 to 5 atoms): 13 to 19 s each on 8 vCPUs (AMD EPYC).", "relaxations with the learned potential PET-MAD and D3(BJ), 2 runs (155 to 157 atoms): 133 to 283 s each on 16 vCPUs (AMD EPYC, Intel Xeon).", "search for the step's paths with the learned potential PET-MAD and D3(BJ) (157 atoms): 6,715 s on 16 vCPUs (AMD EPYC).", "searches for saddles and their ends with a learned potential, and not DFT, 3 runs (157 atoms): 18 to 239 s each on one shared H100.", "turning groups about their bonds, with no energies: 3 s on 4 vCPUs (Intel Xeon).", "r²SCAN+rVV10 search for saddles and their ends in our DFT code, with the learned potential PET-MAD choosing the steps (157 atoms): 1,726 s on 16 vCPUs (AMD EPYC).", "rev-vdW-DF2 single point in our DFT code, with a search for lower electronic states, 2 runs (155 to 157 atoms): 41 to 43 s each on 16 vCPUs (AMD EPYC).", "RPBE single point in our DFT code, with a search for lower electronic states, 2 runs (155 to 157 atoms): 22 to 26 s each on 16 vCPUs (AMD EPYC).", "HSE06-D3(BJ) single point in our DFT code, with a search for lower electronic states (155 atoms): 20 s on one H100.", "ωB97M-V single point in our DFT code, with a search for lower electronic states (155 atoms): 31 s on one H100.", "rev-vdW-DF2 single point of a molecule in our DFT code, with a search for lower electronic states (2 atoms): 13 s on 8 vCPUs (AMD EPYC).", "RPBE single point of a molecule in our DFT code, with a search for lower electronic states (2 atoms): 6 s on 8 vCPUs (AMD EPYC).", "HSE06-D3(BJ) single point of a molecule in our DFT code, with a search for lower electronic states (2 atoms): 9 s on 8 vCPUs (AMD EPYC).", "ωB97M-V single point of a molecule in our DFT code, with a search for lower electronic states (2 atoms): 30 s on 8 vCPUs (AMD EPYC).", "HSE06-D3(BJ) single point in our DFT code, with a search for lower electronic states (157 atoms): 369 s on 16 vCPUs (Intel Xeon).", "ωB97M-V single point in our DFT code, with a search for lower electronic states (157 atoms): 584 s on 16 vCPUs (AMD EPYC).", "rev-vdW-DF2 single points on 5 structures in our DFT code, with a search for lower electronic states (157 atoms): 295 s on 16 vCPUs (AMD EPYC).", "RPBE single points on 5 structures in our DFT code, with a search for lower electronic states (157 atoms): 208 s on 16 vCPUs (Intel Xeon).", "HSE06-D3(BJ) single points on 5 structures in our DFT code, with a search for lower electronic states (157 atoms): 771 s on 16 vCPUs (AMD EPYC).", "ωB97M-V single points on 5 structures in our DFT code, with a search for lower electronic states (157 atoms): 3,263 s on 16 vCPUs (AMD EPYC).", "r²SCAN+rVV10 force constants by finite differences in our DFT code, 6 runs (155 to 157 atoms): 291 to 389 s each on 16 vCPUs (AMD EPYC, AMD EPYC 9R45).", "r²SCAN+rVV10 force constants by finite differences in our DFT code (2 atoms): 21 s on 8 vCPUs (AMD EPYC)."]}